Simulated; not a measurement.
{"formula": "CrRu3", "space_group": "Imm2", "property": "Mössbauer parameters", "of": {"nucleus": "99Ru"}, "method": {"name": "r²SCAN", "program": "dft", "known_error": "In our tests its isomer shifts missed 11 measured ones by 0.06 mm/s on average, of a range of 1.9."}, "notes": ["The parameters are for atoms at rest. Velocities are for the γ ray of 89.4 keV. The coupling is eQVzz, for the excited level's tabulated quadrupole moment Q of +231 mb (Stone, IAEA, INDC(NDS)-0833, 2021). A site's number counts its element's sites in the structure's order.", "The hyperfine field rests on the calculated magnetic order, leaves out its orbital and dipolar parts, which can be as large, and isn't given as a value. In our tests on two oxides, with parallel spins, it was 0.9 and 2.9 times the measured one.", "The isomer shift is against Ru metal, from the density at the nucleus by a straight line that is fitted to the measured shifts of 11 sites. Four of those are complex ions, which we calculated in salts of our own choice. We haven't compared this nucleus's calculated couplings with measured ones.", "The gradients are those of the magnetic state, whose order, uneven filling of the orbitals or slight distortion can give a site a gradient or an asymmetry that the structure's symmetry forbids.", "The remaining notes are on the crystal's structure and ground state.", "r²SCAN puts the magnetic metals Cr, Fe and Co too low in energy beside many of their compounds, so one that has been made can seem unstable, most of all where that element is among its competing phases.", "r²SCAN can give a metal moments that are too large, or that the real one lacks, and can choose the wrong order."], "caution": "The crystal's structure or ground state is in some doubt; see the notes after the results.", "structure": {"cell": {"a": 2.692, "b": 8.535, "c": 4.657}, "sites": [["Cr", "2a", 0, 0, 0], ["Ru", "2b", 0, 0.5, 0.0025], ["Ru", "4d", 0, 0.2486, 0.6722]], "relaxed_in": "r²SCAN", "starting_structure": "a calculated one from the Alexandria database"}, "values": {"sites": {"Ru1": {"isomer_shift_mm_per_s": 0.07, "quadrupole_coupling_mm_per_s": -0.1, "Vzz_1e21_V_per_m2": -1.35, "asymmetry": 0.38, "Vzz_axis": "along b", "contact_hyperfine_field_T": null}, "Ru2": {"isomer_shift_mm_per_s": 0.07, "quadrupole_coupling_mm_per_s": -0.09, "Vzz_1e21_V_per_m2": -1.21, "asymmetry": 0.37, "Vzz_axis": "at 68° to its shortest bond (to Cr)", "contact_hyperfine_field_T": null}}, "mean_isomer_shift_mm_per_s": 0.07}, "ground_state": {"method": "r²SCAN", "program": "dft", "energy_above_hull_meV_per_atom": 39, "magnetic_order": "antiferromagnetic"}, "notes_on_the_results": {"notes": ["At Ru1 the calculation gives a contact hyperfine field of size 0.1 T.", "At Ru2 the calculation gives a contact hyperfine field of size 0.3 T.", "By Löwdin's projections, Ru1's d orbitals hold 7.25 electrons, and dxy + dx²−y² − (dxz + dyz)/2 − dz² is +0.12, with z along the axis of Vzz; Ru2's d orbitals hold 7.23 electrons, and dxy + dx²−y² − (dxz + dyz)/2 − dz² is +0.02, with z along the axis of Vzz. These counts move charge from anions to cations, so they compare only between sites with like neighbours, and to about 0.03 electron. A positive imbalance makes Vzz more positive, but uneven p orbitals, which aren't counted, often outweigh it.", "The remaining notes are on the crystal's structure and ground state.", "In its magnetic order, a distortion strains the crystal by up to 0.4% and shifts atoms by up to 0.04 Å, which is averaged out in the structure that is given."]}, "run_times": {"this_property": ["r²SCAN single point with electric field gradients, 2 runs (8 atoms, spin-polarised): 89 s (1,872 k-points) and 2.5 min (3,840 k-points) on 16 vCPUs (AMD EPYC).", "r²SCAN single point (8 atoms, 900 k-points, spin-polarised): 58 s on 16 vCPUs (AMD EPYC).", "Together these used 80 vCPU-minutes."]}}